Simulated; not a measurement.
{"formula": "La3Ag2Zn7", "space_group": "R-3m", "property": "optical response and colour of a metal", "method": {"name": "r²SCAN", "program": "dft", "known_error": "In our tests on 21 metals, its reflectance near 633 nm missed the measured one by 4 percentage points in the median, but by 19 to 28 in copper, TiN and AuAl₂, and in an earlier test by 38 in VN."}, "notes": ["The spectrum is that of independent particles, without local fields or spin–orbit coupling. The free electrons' damping isn't calculated, but taken as 0.1 eV. The transitions between bands are smeared by 0.1 eV, and their lifetimes, which would smooth peaks and dips, are left out.", "A reflectance is a flat surface's at normal incidence, and the colour is that of its mirror reflection in daylight. They and ε are means over polarisations. The film is free-standing and has that mean ε, and the sunlight is AM1.5G. The sphere is far smaller than the wavelength, and a value for a range is a mean over photon energy.", "r²SCAN misplaces the f levels of La, so the transitions from or to them are unreliable.", "The lowest plasmon is taken as the first energy at which ε₁ rises through zero with an ε₂ under 2, or under 5 if that zero is sharp. The strongest peak of energy loss can lie far higher. Over 8 eV ε₁ often grazes zero, so the plasmon can be many eV wide, and another zero could have counted. Its energy hasn't been tested against measurement."], "structure": {"cell": {"a": 5.565, "c": 26.926}, "sites": [["La", "3a", 0, 0, 0], ["La", "6c", 0, 0, 0.1459], ["Ag", "6c", 0, 0, 0.3344], ["Zn", "3b", 0, 0, 0.5], ["Zn", "18h", 0.1663, 0.8337, 0.2513]], "relaxed_in": "r²SCAN", "starting_structure": "a calculated one from the Alexandria database"}, "values": {"unscreened_plasma_energy_of_free_electrons_eV": 3.61, "least_unscreened_plasma_energy_over_polarisations_eV": 3.47, "polarisation_of_plasmon_and_onset": "none, as they are those of the mean ε", "lowest_plasmon_eV": 11.48, "interband_onset_eV": null, "reflectance_percent": {"450 nm": 63, "550 nm": 63, "633 nm": 61, "650 nm": 61}, "permittivity_at_633_nm": {"ε1": -7.1, "ε2": 19}, "interband_ε2": {"0.5 eV": 125, "0.75 eV": 84, "1 eV": 55, "1.25 eV": 36, "1.5 eV": 22, "2 eV": 19, "3 eV": 8.3, "5 eV": 8.4}, "plasmonic_quality_−ε1/ε2_at_633_nm": 0.38, "colour_CIELAB": {"L*": 83, "a*": -3, "b*": 1, "C*": 3}, "sunlight_absorbed_by_an_opaque_piece_percent": 32, "daylight_through_a_10_nm_film_percent": 23, "width_of_hyperbolic_range_eV": 0.0, "absorption_of_a_small_sphere_in_water_um2_per_um3": {"400 to 700 nm": 20, "700 to 1350 nm": 4.1}, "mean_interband_ε2_from_800_to_2500_nm": 61}, "ground_state": {"method": "r²SCAN", "program": "dft", "energy_above_hull_meV_per_atom": 54, "magnetic_order": "none"}, "notes_on_the_results": {"notes": ["The free electrons' plasma energy is 3.61 eV (3.7 across c and 3.5 along c). The mean ε₁ first rises through zero at 3.88 eV, but with an ε₂ of 7.5 that is too damped to count as a plasmon. The lowest zero that is sharp, or has little loss, is the plasmon at 11.48 eV.", "Up to 8 eV, the mean ε₂ of the transitions between bands has a local peak of 9.6 at 4.4 eV. It is already over 1 at 0.3 eV, the lowest energy that is looked at, so no onset is given. A clear window, in which it stays under 1 just above the plasmon, is looked for only where the plasmon lies under 5 eV.", "Between 0.5 and 5 eV, a small sphere of it in water absorbs with its most prominent peak at 3.50 eV, where its cross-section for each volume is 57 μm² per μm³ and ε is −2.2 + 5.9i for the polarisation that absorbs most. The sphere's plasmon needs ε₁ near −3.5 and a small ε₂.", "From 3.76 eV to 4.25 eV, ε₁ is negative for one polarisation and positive for another. But to count as hyperbolic it has to be larger in size than ε₂ in both, and no such range is 0.05 eV wide. Within that stretch it comes nearest at 3.82 eV, where ε is −0.60 + 7.3i across c and 0.53 + 6.5i along c."]}, "run_times": {"this_property": ["r²SCAN single point with independent-particle optics (12 atoms, 256 k-points, 186 bands, k·p interpolation between the k-points): 1.9 min on 4 vCPUs (AMD EPYC)."]}}